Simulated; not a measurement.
{"formula": "SrCu2Ga2", "space_group": "I4/mmm", "property": "plasma frequency and Fermi velocity", "method": {"name": "r²SCAN", "program": "The DFT code and BoltzTraP2 26.3.1", "known_error": "In our tests on 28 metals, its plasma frequencies missed the measured ones by 13% in the median and were mostly too high, most of all in the magnets Fe and FeSn, at 1.7 and 2.6 times the measured."}, "notes": ["BoltzTraP2 interpolated the bands from 525 irreducible k-points. The sums over the Fermi surface are at 300 K, without spin–orbit coupling. The plasma frequency is Drude's, unscreened. All electrons are taken to have one mean free path λ, which isn't calculated. Correlations that make electrons heavier are left out."], "caution": "The crystal's structure or ground state is in some doubt; see the notes after the results.", "structure": {"cell": {"a": 4.22, "c": 10.569}, "sites": [["Sr", "2a", 0, 0, 0], ["Cu", "4e", 0, 0, 0.3768], ["Ga", "4d", 0, 0.5, 0.25]], "relaxed_in": "r²SCAN", "starting_structure": "a calculated one from the Alexandria database"}, "values": {"plasma_frequency_eV": 6.14, "rms_fermi_velocity_1e5_m_per_s": 7.85, "resistivity_times_mean_free_path_1e-16_ohm_m2": 10.7, "lowest_plasma_frequency_eV": 4.68, "highest_plasma_frequency_eV": 6.75, "resistivity_times_mean_free_path_along_best_axis_1e-16_ohm_m2": 8.93, "resistivity_times_mean_free_path_along_worst_axis_1e-16_ohm_m2": 18.1}, "ground_state": {"method": "r²SCAN", "program": "dft", "energy_above_hull_meV_per_atom": 87, "magnetic_order": "none"}, "notes_on_the_results": {"notes": ["The plasma frequency is 6.75 eV in the ab plane and 4.68 along c, with a root mean square of 6.14. On their own k-mesh, these sums have 0.44 states per eV and atom at the Fermi level.", "The resistivity times λ is 8.93 × 10⁻¹⁶ Ω m² in the ab plane and 18.1 along c, with a harmonic mean of 10.7.", "The remaining notes are on the crystal's structure and ground state.", "Another structure of this formula, one built by analogy with a form of SrAu₂Ga₂, in space group P4/nmm, lies 35 meV per atom below the crystal."]}, "run_times": {"this_property": ["r²SCAN single point with band energies, 4 runs (5 atoms, 512 k-points): from 15 s (bands at 89 k-points) to 34 s (bands at 320 k-points) on 4 vCPUs (Intel Xeon), summing to 1.7 min.", "r²SCAN single point with band energies (5 atoms, 512 k-points, bands at 525 k-points): 7 s on 16 vCPUs (Intel Xeon).", "BoltzTraP2, band interpolation and Boltzmann transport, 3 runs (5 atoms, 4 bands): from 15 s (89 irreducible k-points) to 17 s (210 irreducible k-points) on 4 vCPUs (AMD EPYC), summing to 48 s.", "Together these used 12 vCPU-minutes."]}}